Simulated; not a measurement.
{"fragment": "Ta(NH2)Cp(CO)2", "formula": "TaC7H7NO2", "abbreviations": {"Cp": "cyclopentadienyl, C5H5"}, "face": "ε-TaN(10-11)", "about": "Part of a network of reactions for the thermal atomic layer deposition of TaN on itself. The slab was cut from the crystal at rev-vdW-DF2's lattice (a = 5.210, c = 2.913 Å), and is 9.2 Å thick, with its lowest 58% of atoms held and N outermost. In rev-vdW-DF2 it had the lowest surface energy of 12 endings with the film's own formula, of 4 low-index faces that aren't polar, each in its smallest cell. In rev-vdW-DF2's tests of this slab with Cl, CO and an adatom, a finer k-mesh than the energies' moved an energy of adsorption by up to 0.02 eV (0.7%), a wider cell (where the site was the same) by 0.006 eV (0.3%), and more held layers by 0.03 eV (1.1%), where the percentages are of those energies' mean size. Vibrations are taken on a rigid slab, so by the reduced mass the stretch of a bond to one of its N, other than H's, can be a quarter or more too low. The film is taken to be this form of the crystal, though it may grow in another, or be amorphous.", "method": "Plane-wave PAW DFT. rev-vdW-DF2 made the structures and vibrations, from starts that learned potentials proposed, and r²SCAN+rVV10, optB88-vdW and RPBE are single points on those structures. optB88-vdW is close kin to rev-vdW-DF2, so their agreement shows little, and RPBE has no dispersion, so it binds large fragments too weakly. A star marks what is adsorbed. Each fragment is alone in its cell on a clean face, where a film that grows is crowded and rough. Energies are electronic, with no zero-point energy unless they say so. The slab is Ta84N84, with its lowest 98 atoms held, in a cell of 1.96 nm² by 27.5 Å, with a dipole correction. Its k-mesh is 2×2 shifted for structures and 2×2 shifted for energies, which are extrapolated from a Gaussian smearing of 0.2 eV. Each energy had a search for lower electronic states. rev-vdW-DF2's also tested for a magnet, and the other methods have spin only where it found one. Free molecules and solids were relaxed in rev-vdW-DF2 too, in cells and meshes of their own, and each method has one cutoff for them and the slab. Atoms count as bonded within 1.22 times the sum of their covalent radii plus 0.1 Å, and hollows of different stacking aren't told apart. Wavenumbers are with the slab held still, so by the reduced mass the stretch of a bond to one of its atoms is too low, by up to about half where that atom is much the lighter.", "search": "The learned potential PET-MAD relaxed 112 starts, which were made by docking it at random sites. It then tried 96 changes to the lowest. Another learned potential relaxed 144 more starts. DFT relaxed 5 of the proposed structures.", "known_errors": ["Against 9 binding energies of H, O and small molecules on Ru, Rh and Ir, derived from measurements, the mean absolute error was 0.33 eV (29% of the mean size) in rev-vdW-DF2, 0.49 (43%) in r²SCAN+rVV10, 0.33 (29%) in optB88-vdW and 0.29 (25%) in RPBE. In rev-vdW-DF2, all of them were too strong. RPBE's error is mostly that of NH₃ and two alkanes, which it binds too weakly or not at all. In rev-vdW-DF2, 7 differences between them of over 0.2 eV (0.61 on average) were 25% off, and 100% had the right sign. So rev-vdW-DF2 missed our pass mark (0.2 eV and 25%, with differences under 50% off and 85% right in sign). Trends between faces are barely tested. No measured case had a halogen, a precursor or a large ligand, or was on Mo or a compound.", "In all 26 whole reactions that were checked against tabulated enthalpies (of metal halides, carbonyls and RuO₄), all four methods put the way from the gaseous precursor to the film too far uphill, by a mean 1.6 to 1.9 eV a molecule (47% to 57% of the mean size). Their spread doesn't show this error, and how it's shared among the steps is unknown.", "A random 75 early fragments were searched again, about three times as hard and from another seed. In rev-vdW-DF2 that found a state over 0.1 eV lower (3% of a mean formation energy) in 6 of them, by at most 0.8 eV. The larger ones among them had had about 50 to 65 starts on PET-MAD, where later ones have 112."], "first_starts_that_became_something_else_on_PET-MAD": {"TaCp(CO)2* + NH2*": 15, "Ta(OCCO)(NH2)(Cp)*": 6, "Ta(NH2)Cp(CO)* + CO*": 4, "TaO(NH2)CpC(CO)*": 2, "others": 8}, "formation_energy_eV": {"reaction": "Ta(solid) + 7 CH4(g) + 2 H2O(g) + NH3(g) → Ta(NH2)Cp(CO)2* + 14 H2(g)", "rev-vdW-DF2": 3.69, "r²SCAN+rVV10": 4.34, "optB88-vdW": 3.36, "RPBE": 6.99, "range": "3.63 eV, 79% of their mean size (0.98 eV without RPBE)", "signs": "agree"}, "in_rev-vdW-DF2": {"bonded": "Ta to 2 N and 3 Ta; C to 2 Ta (×2); O to 1 Ta; O to 2 Ta; N to 1 Ta", "bonds_to_the_slab_Å": {"Ta1–N(s)": [2.07, 2.43], "Ta1–Ta(s)": [3.04, 3.1, 3.12], "C12–Ta(s)": [2.08, 2.22], "O13–Ta(s)": [2.15], "C14–Ta(s)": [2.18, 2.45], "O15–Ta(s)": [2.14, 2.25], "N16–Ta(s)": [2.29]}, "own_bonds_Å": {"Ta1–C2": 2.47, "Ta1–C4": 2.48, "C2–C4": 1.41, "Ta1–C6": 2.47, "C4–C6": 1.43, "Ta1–C8": 2.47, "C6–C8": 1.41, "Ta1–C10": 2.44, "C2–C10": 1.42, "C8–C10": 1.42, "Ta1–C12": 2.79, "C12–O13": 1.28, "Ta1–C14": 2.0, "C14–O15": 1.36, "Ta1–N16": 2.26}, "bader_charge_e": -1.56, "bader_charges_e": {"Ta1": 2.1, "C2": -0.12, "C4": -0.13, "C6": -0.15, "C8": -0.11, "C10": -0.15, "C12": -0.1, "O13": -1.13, "C14": -0.44, "O15": -1.13, "N16": -1.23}, "work_function_eV": {"clean": 4.27, "with_it": 3.9}, "d_band_centre_of_the_bonded_atoms_when_clean_eV": 0.94, "largest_move_of_a_slab_atom_Å": 0.14, "wavenumbers_cm-1": "57 73 79 113 117 129 158 197 257 270 271 281 307 345 379 401 422 425 443 495 532 543 574 593 609 775 810 816 823 832 834 859 903 907 1002 1017 1056 1058 1127 1155 1250 1324 1362 1366 1425 1436 1512 3126 3135 3142 3153 3161 3321 3402", "poses_and_their_eV_above_it_on_the_structures_mesh": [["Ta to 2 N and 3 Ta; C to 2 Ta (×2); O to 1 Ta; O to 2 Ta; N to 1 Ta", 0.0], ["Ta to 2 N and 3 Ta; C to 2 Ta (×2); O to 2 Ta; O to 1 Ta; N to 1 Ta", 0.0], ["Ta to 1 N and 3 Ta; C to 3 Ta; O to 2 Ta; C to 2 Ta; O to 1 Ta; N to 1 Ta", 0.03], ["Ta to 2 N and 4 Ta; C to 1 Ta; C to 2 Ta (×2); O to 1 Ta; O to 2 Ta; N to 1 Ta", 0.05]], "structure_Å": "Ta1 0.00 0.00 1.31; C2 -0.76 -1.60 3.03; H3 -1.39 -2.43 2.72; C4 -1.23 -0.34 3.44; H5 -2.27 -0.04 3.49; C6 -0.09 0.48 3.73; H7 -0.11 1.51 4.06; C8 1.07 -0.30 3.52; H9 2.10 0.04 3.63; C10 0.66 -1.58 3.05; H11 1.32 -2.39 2.75; C12 -2.60 -0.76 0.64; O13 -3.62 -0.58 1.40; C14 1.90 0.43 0.85; O15 3.01 1.20 0.68; N16 -1.27 1.87 1.38; H17 -0.77 2.65 1.81; H18 -2.13 1.75 1.93; Ta(s) -1.57 -0.80 -1.16; Ta(s) 1.77 -1.31 -0.86; N(s) -0.43 0.98 -0.87; Ta(s) 1.46 2.06 -0.52; N(s) -0.01 -1.68 0.09; Ta(s) -4.23 0.22 -0.50; Ta(s) 4.21 1.05 -1.22; Ta(s) -1.89 2.43 -0.75"}, "run_times": ["a search for a fragment's poses with the learned potential PET-MAD (186 atoms): 2,661 s on 16 vCPUs (Intel Xeon).", "relaxations with a learned potential, and not DFT (186 atoms): 41 s on one shared H100.", "rev-vdW-DF2 relaxation of a slab, 6 runs (168 to 186 atoms): 202 to 4,861 s each on 16 vCPUs (AMD EPYC, Intel Xeon).", "a run of the DFT code that needed more memory, 3 runs (168 to 186 atoms): 312 to 722 s each on 16 vCPUs (AMD EPYC, Intel Xeon).", "rev-vdW-DF2 single point on a slab, with a search for lower electronic states, 3 runs (168 to 186 atoms): 500 to 890 s each on 32 vCPUs (AMD EPYC).", "r²SCAN+rVV10 single point on a slab, with a search for lower electronic states, 2 runs (168 to 186 atoms): 507 to 1,000 s each on 16 vCPUs (AMD EPYC, Intel Xeon).", "optB88-vdW single point on a slab, with a search for lower electronic states, 2 runs (168 to 186 atoms): 326 to 496 s each on 16 vCPUs (AMD EPYC, Intel Xeon).", "RPBE single point on a slab, with a search for lower electronic states, 2 runs (168 to 186 atoms): 200 to 431 s each on 16 vCPUs (Intel Xeon).", "rev-vdW-DF2 single point on a slab, with a search for lower electronic states (168 atoms): 192 s on 16 vCPUs (AMD EPYC).", "rev-vdW-DF2 force constants of an adsorbate by finite differences in the DFT code, 3 runs (186 atoms): 6,048 to 14,267 s each on 16 vCPUs (Intel Xeon)."]}